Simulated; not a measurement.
{"formula": "Ag4Au3Sn", "space_group": "Immm", "property": "orbital make-up of the electronic states", "method": {"name": "r²SCAN, with Löwdin's projections of the states", "program": "our DFT code", "known_error": "In our tests on 61 crystals, our DFT code and VASP agreed within 0.05 eV on a centre and 1 point on a share nine times in ten, but another choice of orbitals often changes a share by 10 to 60% of itself, and typically moves a centre by 0.1 eV, or by 0.3 for an early metal's d and 0.7 for a metal's p."}, "notes": ["Our DFT code projects the states on free atoms' orbitals, made orthogonal by Löwdin's method, and our own script averages over energy, so counts and shares are approximate.", "A shell's centre is the mean energy of the middle 80% of its filled states, over all its element's atoms, and its marks are the means around their 10% and 90% points. Its count includes its share of the bonds, so a formally empty shell has one too.", "Energies are from the Fermi level, and states are counted down to −12 eV, or −17 for Sn 5s and Sn 5p. A shell may have gaps between its marks, so its centre is a mean and needn't be a level. Weight in a distant band can pull a mark far out, and the centre too.", "Densities of states are of both spins, and are converged to about 5%, except beside narrow peaks and in dips. Those at the Fermi level are averaged over about 0.1 eV, so beside a steep edge they take in its tail.", "These states are calculated without spin–orbit coupling, which would split Au 5d and Sn 5p."], "caution": "Some of these results are doubtful; see the notes after them.", "structure": {"cell": {"a": 4.899, "b": 4.901, "c": 12.159}, "sites": [["Ag", "4i", 0, 0, 0.2472], ["Ag", "4j", 0.5, 0, 0.1272], ["Au", "2a", 0, 0, 0], ["Au", "4j", 0.5, 0, 0.3716], ["Sn", "2c", 0.5, 0.5, 0]], "relaxed_in": "r²SCAN", "starting_structure": "a calculated one from the Alexandria database"}, "values": {"filled_shells": {"Ag 4d": {"electrons_per_atom": 9.9, "centre_eV": -4.78, "lower_mark_eV": -6.1, "upper_mark_eV": -3.3}, "Au 5d": {"electrons_per_atom": 9.8, "centre_eV": -4.43, "lower_mark_eV": -6.1, "upper_mark_eV": -2.9}, "Sn 5s": {"electrons_per_atom": 1.7, "centre_eV": -7.37, "lower_mark_eV": -9.7, "upper_mark_eV": -1.4}, "Sn 5p": {"electrons_per_atom": 3.0, "centre_eV": -3.74, "lower_mark_eV": -6.9, "upper_mark_eV": -0.5}}, "states_at_the_fermi_level_per_eV_per_atom": 0.3, "mean_states_per_eV_per_atom_in_ranges_from_the_fermi_level": {"−1.5 to 0 eV": 0.3, "−0.3 to 0 eV": 0.31, "0 to 0.3 eV": 0.28, "0 to 1.5 eV": 0.26}, "shares_at_the_fermi_level_percent": {"Sn 5p": 25, "Au 5d": 10, "Ag 4d": 9, "Sn 5s": 6, "the rest": 51}, "states_at_the_fermi_level_per_eV_per_atom_of_its_element": {"Ag 4d": 0.051, "Au 5d": 0.082, "Sn 5s": 0.13, "Sn 5p": 0.59}}, "ground_state": {"method": "r²SCAN", "program": "our DFT code", "energy_above_hull_meV_per_atom": 77, "magnetic_order": "none"}, "notes_on_the_results": {"notes": ["Within 1.5 eV of the Fermi level the density of states, per eV and atom and averaged over about 0.1 eV, is highest (0.34) at the lower end of that range. Within 1.5 eV of the Fermi level it is lowest (0.24) at +0.85 eV.", "The rest of the states lies in shells that aren't named, such as most elements' outer s, or in no orbital, as between the atoms. At the Fermi level it is so large that the named shells are a poor description. Most metals' empty p shells aren't projected on, so their neighbours' counts and shares take in part of that weight."]}, "run_times": {"this_property": ["Our DFT code, r²SCAN single point with density of states (8 atoms, 8×8×8 k-mesh, 15×15×15 k-mesh for the density of states): 33 s on 16 vCPUs (AMD EPYC)."]}}